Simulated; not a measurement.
{"series": "Responses to fields and strains: ZrO2 with 2n Gd on cation sites and n anion vacancies, in a cell of 32 formula units, as a (001) film at +2% strain", "what_changes": "the number n", "about": "These values are gathered from the members' own records, and the series may have further members that aren't given here. A pair of members is compared in the methods that have both. The methods disagree on it if two put it in opposite orders, each by more than any stated margin, and it's otherwise too close to tell if one is within that margin. Signs are counted likewise. A percentage is null where the mean size is within the margin. Agreement between methods doesn't show that they're right.", "quantities": [{"quantity": "the polar phase's static permittivity normal to the film", "methods_and_checks": ["DFT, for one domain at 0 K, from structures that the learned potential PET-MAD proposed. Each functional has its own relaxations. Against measurements, the static permittivity of stress-free cells in r²SCAN+rVV10 had errors of −31 to +145% (8 values) in HfO2 and its alloys and −11 to +27% (6 values) in ZrO2 and its alloys."], "members": [{"member": "n = 0 (Zr32O64)", "r²SCAN+rVV10": 28.6, "r²SCAN": 29.8, "PBEsol": 29.5, "LDA": 27.0}, {"member": "n = 1 (Zr30Gd2O63)", "r²SCAN+rVV10": 31.9, "r²SCAN": 33.0, "PBEsol": 32.0, "LDA": 30.1}, {"member": "n = 2 (Zr28Gd4O62)", "note": "Its own record lists a doubt. Of two searches for the stress-free polar phase, before any neutral vacancy was added, the less distorted cell was kept, which lay 16% of the way to another phase or variant. The other, at 45%, was 22 meV per formula unit lower in r²SCAN+rVV10.", "r²SCAN+rVV10": 31.4, "r²SCAN": 32.9, "PBEsol": 31.8, "LDA": 30.3}], "agreement": {"margin": 0.3, "all methods": {"on_each_member's_sign": {"agree": 3, "disagree": 0}, "on_each_pair's_order": {"agree": 2, "disagree": 0, "too_close_to_tell": 1}}, "r²SCAN against r²SCAN+rVV10": {"on_each_member's_sign": {"agree": 3, "disagree": 0}, "on_each_pair's_order": {"agree": 2, "disagree": 0, "too_close_to_tell": 1}, "mean_difference": 1.27, "mean_absolute_difference_as_percent_of_the_mean_size": 4.1, "mean_absolute_difference_in_changes_between_members_as_percent_of_their_mean_size": 12.1}, "PBEsol against r²SCAN+rVV10": {"on_each_member's_sign": {"agree": 3, "disagree": 0}, "on_each_pair's_order": {"agree": 2, "disagree": 0, "too_close_to_tell": 1}, "mean_difference": 0.467, "mean_absolute_difference_as_percent_of_the_mean_size": 1.5, "mean_absolute_difference_in_changes_between_members_as_percent_of_their_mean_size": 24.2}, "LDA against r²SCAN+rVV10": {"on_each_member's_sign": {"agree": 3, "disagree": 0}, "on_each_pair's_order": {"agree": 2, "disagree": 0, "too_close_to_tell": 1}, "mean_difference": -1.5, "mean_absolute_difference_as_percent_of_the_mean_size": 4.9, "mean_absolute_difference_in_changes_between_members_as_percent_of_their_mean_size": 21.2}}}, {"quantity": "the polar phase's e33, in C/m²", "methods_and_checks": ["DFT, for one domain at 0 K, from structures that the learned potential PET-MAD proposed. Each functional has its own relaxations. Signs are for an axis along the polarisation, as counted from the fluorite structure. This quantity wasn't checked against measurements in HfO2 or ZrO2."], "members": [{"member": "n = 0 (Zr32O64)", "r²SCAN+rVV10": -2.28, "r²SCAN": -2.16, "PBEsol": -2.19, "LDA": -2.35}, {"member": "n = 1 (Zr30Gd2O63)", "r²SCAN+rVV10": -1.9, "r²SCAN": -1.75, "LDA": -1.98}, {"member": "n = 2 (Zr28Gd4O62)", "note": "Its own record lists a doubt. Of two searches for the stress-free polar phase, before any neutral vacancy was added, the less distorted cell was kept, which lay 16% of the way to another phase or variant. The other, at 45%, was 22 meV per formula unit lower in r²SCAN+rVV10.", "r²SCAN": -1.76, "PBEsol": -1.75, "LDA": -1.86}]}, {"quantity": "the polar phase's d33 with its plane clamped, in pm/V", "methods_and_checks": ["DFT, for one domain at 0 K, from structures that the learned potential PET-MAD proposed. Each functional has its own relaxations. Signs are for an axis along the polarisation, as counted from the fluorite structure. This quantity wasn't checked against measurements in HfO2 or ZrO2."], "members": [{"member": "n = 0 (Zr32O64)", "r²SCAN+rVV10": -6.64, "r²SCAN": -6.19, "PBEsol": -6.59, "LDA": -6.95}, {"member": "n = 1 (Zr30Gd2O63)", "r²SCAN+rVV10": -5.55, "r²SCAN": -5.08, "PBEsol": -5.5, "LDA": -5.79}, {"member": "n = 2 (Zr28Gd4O62)", "note": "Its own record lists a doubt. Of two searches for the stress-free polar phase, before any neutral vacancy was added, the less distorted cell was kept, which lay 16% of the way to another phase or variant. The other, at 45%, was 22 meV per formula unit lower in r²SCAN+rVV10.", "r²SCAN": -5.45, "PBEsol": -5.49, "LDA": -5.56}]}, {"quantity": "the tetragonal phase's static permittivity normal to the film, with its fourfold axis in the film's plane", "methods_and_checks": ["DFT, for one domain at 0 K, from structures that the learned potential PET-MAD proposed. Each functional has its own relaxations. Against measurements, the static permittivity of stress-free cells in r²SCAN+rVV10 had errors of −31 to +145% (8 values) in HfO2 and its alloys and −11 to +27% (6 values) in ZrO2 and its alloys."], "members": [{"member": "n = 0 (Zr32O64)", "note": "In every method the tetragonal cell has distorted with the cell's own period, and only 0% of the Hf and Zr that could have eight bonds keep them. That can halve its permittivity.", "r²SCAN+rVV10": 20.3, "r²SCAN": 20.7, "LDA": 19.7}, {"member": "n = 1 (Zr30Gd2O63)", "note": "In every method the tetragonal cell has distorted with the cell's own period, and only 8 to 23% of the Hf and Zr that could have eight bonds keep them. That can halve its permittivity.", "r²SCAN+rVV10": 34.1, "r²SCAN": 32.6, "PBEsol": 32.4, "LDA": 38.4}, {"member": "n = 2 (Zr28Gd4O62)", "note": "In every method the tetragonal cell has distorted with the cell's own period, and only 0 to 19% of the Hf and Zr that could have eight bonds keep them. That can halve its permittivity.", "r²SCAN+rVV10": 29.5, "r²SCAN": 22.5, "PBEsol": 22.4, "LDA": 29.1}], "agreement": {"margin": 0.3, "all methods": {"on_each_member's_sign": {"agree": 3, "disagree": 0}, "on_each_pair's_order": {"agree": 3, "disagree": 0}}, "r²SCAN against r²SCAN+rVV10": {"on_each_member's_sign": {"agree": 3, "disagree": 0}, "on_each_pair's_order": {"agree": 3, "disagree": 0}, "mean_difference": -2.7, "mean_absolute_difference_as_percent_of_the_mean_size": 10.6, "mean_absolute_difference_in_changes_between_members_as_percent_of_their_mean_size": 53.6}, "LDA against r²SCAN+rVV10": {"on_each_member's_sign": {"agree": 3, "disagree": 0}, "on_each_pair's_order": {"agree": 3, "disagree": 0}, "mean_difference": 1.1, "mean_absolute_difference_as_percent_of_the_mean_size": 6.3, "mean_absolute_difference_in_changes_between_members_as_percent_of_their_mean_size": 35.5}, "PBEsol against r²SCAN+rVV10": {"on_each_member's_sign": {"agree": 2, "disagree": 0}, "on_each_pair's_order": {"agree": 1, "disagree": 0}, "mean_difference": -4.4, "mean_absolute_difference_as_percent_of_the_mean_size": 13.8, "mean_absolute_difference_in_changes_between_members_as_percent_of_their_mean_size": 117.4}}}, {"quantity": "the monoclinic phase's static permittivity normal to the film, with its long axis (when stress-free) in the film's plane and its twofold axis in the film's plane", "methods_and_checks": ["DFT, for one domain at 0 K, from structures that the learned potential PET-MAD proposed. Each functional has its own relaxations. Against measurements, the static permittivity of stress-free cells in r²SCAN+rVV10 had errors of −31 to +145% (8 values) in HfO2 and its alloys and −11 to +27% (6 values) in ZrO2 and its alloys."], "members": [{"member": "n = 0 (Zr32O64)", "r²SCAN+rVV10": 22.2, "r²SCAN": 22.6, "PBEsol": 23.3, "LDA": 22.0}, {"member": "n = 1 (Zr30Gd2O63)", "r²SCAN+rVV10": 21.7, "r²SCAN": 22.2, "PBEsol": 22.7, "LDA": 21.4}, {"member": "n = 2 (Zr28Gd4O62)", "r²SCAN+rVV10": 21.9, "r²SCAN": 22.4, "PBEsol": 22.9, "LDA": 21.4}], "agreement": {"margin": 0.2, "all methods": {"on_each_member's_sign": {"agree": 3, "disagree": 0}, "on_each_pair's_order": {"agree": 1, "disagree": 0, "too_close_to_tell": 2}}, "r²SCAN against r²SCAN+rVV10": {"on_each_member's_sign": {"agree": 3, "disagree": 0}, "on_each_pair's_order": {"agree": 1, "disagree": 0, "too_close_to_tell": 2}, "mean_difference": 0.467, "mean_absolute_difference_as_percent_of_the_mean_size": 2.1, "mean_absolute_difference_in_changes_between_members_as_percent_of_their_mean_size": 20.0}, "PBEsol against r²SCAN+rVV10": {"on_each_member's_sign": {"agree": 3, "disagree": 0}, "on_each_pair's_order": {"agree": 2, "disagree": 0, "too_close_to_tell": 1}, "mean_difference": 1.03, "mean_absolute_difference_as_percent_of_the_mean_size": 4.7, "mean_absolute_difference_in_changes_between_members_as_percent_of_their_mean_size": 20.0}, "LDA against r²SCAN+rVV10": {"on_each_member's_sign": {"agree": 3, "disagree": 0}, "on_each_pair's_order": {"agree": 2, "disagree": 0, "too_close_to_tell": 1}, "mean_difference": -0.333, "mean_absolute_difference_as_percent_of_the_mean_size": 1.5, "mean_absolute_difference_in_changes_between_members_as_percent_of_their_mean_size": 60.0}}}]}